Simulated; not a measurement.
{"formula": "RbCoSbF6", "space_group": "P3", "property": "electric field gradients and quadrupole couplings", "method": {"name": "r²SCAN+U (U = 2.3 eV on Co)", "program": "dft", "known_error": "In our tests on 74 crystals, none a known magnet or with a U, 83 quadrupole couplings lay typically 10% from the measured ones, but small ones can be far off, and in four salts with nearly degenerate d orbitals Fe's Mössbauer splittings were mostly 1.6 to 3 times too large."}, "notes": ["The gradients are for atoms at rest. Vzz is the tensor's principal value of largest size. A coupling is the size of eQVzz/h, for the isotope's tabulated quadrupole moment Q (Stone, IAEA, INDC(NDS)-0833, 2021). A site's number counts its element's sites in the structure's order.", "Spin–orbit coupling is left out, which can move the gradients at and beside Sb. In our tests it moved some heavy elements' by next to nothing, and Bi's in Bi₂Se₃ by over half.", "The gradients are those of the magnetic state, whose order, uneven filling of the orbitals or slight distortion can give a site a gradient or an asymmetry that the structure's symmetry forbids. Where it makes a site's atoms differ, the largest is given. An NQR line leaves out the hyperfine field of that order, which would split it.", "The remaining notes are on the crystal's structure and ground state.", "In our tests on five chlorides and bromides, the gap in r²SCAN with a U was up to 1.5 eV too narrow. We have tested no fluoride, whose gap may be several eV too narrow.", "r²SCAN+U can choose the wrong magnetic order, or give one to a crystal that really has none."], "caution": "Some of these results are doubtful; see the notes after them.", "structure": {"cell": {"a": 5.767, "c": 5.347}, "sites": [["Rb", "1a", 0, 0, 0], ["Co", "1b", "1/3", "2/3", 0.4304], ["Sb", "1c", "2/3", "1/3", 0.499], ["F", "3d", 0.0619, 0.3383, 0.6051], ["F", "3d", 0.443, 0.4072, 0.2432]], "relaxed_in": "r²SCAN+U (U = 2.3 eV on Co)", "starting_structure": "a calculated one from the Alexandria database"}, "values": {"sites": {"Rb": {"Vzz_1e21_V_per_m2": -3.11, "asymmetry": 0.0, "isotope": "87Rb", "quadrupole_coupling_size_MHz": 10.0, "highest_NQR_line_MHz": 5.01}, "Co": {"Vzz_1e21_V_per_m2": 9.18, "asymmetry": 0.0, "isotope": "59Co", "quadrupole_coupling_size_MHz": 93.2, "highest_NQR_line_MHz": 20.0}, "Sb": {"Vzz_1e21_V_per_m2": -19.8, "asymmetry": 0.0, "Vzz_axis": "along c", "isotope": "121Sb", "quadrupole_coupling_size_MHz": 260, "highest_NQR_line_MHz": 77.9}, "F1": {"Vzz_1e21_V_per_m2": 5.02, "asymmetry": 0.97}, "F2": {"Vzz_1e21_V_per_m2": 9.77, "asymmetry": 0.45}}}, "ground_state": {"method": "r²SCAN+U", "program": "dft", "energy_above_hull_meV_per_atom": 87, "magnetic_order": "ferromagnetic", "kind_of_order_is_decided_in_this_method": false}, "notes_on_the_results": {"notes": ["By Löwdin's projections, Sb's p orbital along the axis of Vzz holds 0.57 electrons, and the two across it 0.44 each on average. These counts move charge from anions to cations, so they compare only between sites with like neighbours, and to about 0.03 electron. In our tests an imbalance of under 0.2 electron followed the gradient poorly.", "Where the asymmetry is near 1, Vzz's sign and axis say little.", "The remaining notes are on the crystal's structure and ground state.", "The magnetic order is undecided, since the lowest states are too close to rank with confidence.", "The gap depends on the order: in r²SCAN+U and on the same k-points, another state, with opposed spins and no net moment, has a gap that is 0.13 eV wider.", "The electrons with a U may settle in several states, and this is the lowest that a search found in this cell."]}, "run_times": {"this_property": ["r²SCAN+U single point with electric field gradients (9 atoms, 324 k-points, spin-polarised): 25 s on 16 vCPUs (Intel Xeon).", "r²SCAN+U single point (9 atoms, 324 k-points, spin-polarised): 34 s on 16 vCPUs (Intel Xeon).", "Together these used 16 vCPU-minutes."]}}